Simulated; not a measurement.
{"formula": "GeSiO4", "space_group": "P3_121", "property": "point defect", "of": {"defect": "Ge vacancy"}, "method": {"name": "r²SCAN supercell at one k-point, searched from several starting structures in PBEsol, corrected for its size, and set against HSE06's band edges", "program": "VASP 6.6.1, with our DFT code for the band edges and the permittivity, and pydefect 0.10.1 for the correction", "known_error": "This sort of defect wasn't checked systematically, but donors' levels deeper than 0.1 eV were 0.4 eV from measured ones on average, and anion vacancies' 0.6 eV; formation energies were 0.5 eV off for Schottky and Frenkel pairs, nearly all in halides, and a like calculation of neutral oxygen vacancies was 0.8 eV off."}, "notes": ["Charges from +2 to −4 were calculated, in a supercell of 72 atoms whose images lie 9.9 Å apart. There, at one mean-value k-point, away from Γ, VASP relaxed 46 defect structures with PBEsol, and then, with r²SCAN, the best at each charge that the defect held. A relaxation stops, often at its first step in the second functional, once it is predicted to gain under 4 meV more in the first or 8 meV in the second, and that gain is counted. One that runs out of steps may have up to 50 meV left. The size correction (after Kumagai and Oba) uses a static permittivity of 5.1 to 5.3 by axis.", "The remaining notes are on the crystal's structure and ground state.", "The gap in r²SCAN is typically 20 to 30% too narrow, by our tests."], "caution": "Some of these results are doubtful; see the notes after them.", "structure": {"cell": {"a": 4.95, "c": 11.063}, "sites": [["Ge", "3a", 0.4577, 0, "1/3"], ["Si", "3b", 0.4588, 0, "5/6"], ["O", "6c", 0.1063, 0.7015, 0.2791], ["O", "6c", 0.1254, 0.7195, 0.7867]], "relaxed_in": "r²SCAN", "starting_structure": "an ordered model of a disordered alloy, made by putting other elements into a structure from the Materials Project or the Crystallography Open Database and relaxing it with the learned potential PET-OMat"}, "values": {"stable_charges": null, "transition_levels": null, "formation_energy_with_fermi_level_at_valence_band_top_eV": null, "formation_energy_with_fermi_level_in_mid_gap_eV": null}, "ground_state": {"method": "r²SCAN", "program": "our DFT code", "energy_above_hull_meV_per_atom": 41, "magnetic_order": "none"}, "notes_on_the_results": {"notes": ["The band edges are HSE06's, by our DFT code, 6.5 eV apart. Aligned by the mean electrostatic potential, HSE06's valence-band top lies 0.86 eV below r²SCAN's, and its conduction-band bottom 0.36 eV above r²SCAN's, whose gap is 5.28 eV with the supercell's settings. Unless it is said below, a deep level stays put while those edges move, so its depth changes by that edge's shift.", "The defect's levels aren't settled, since at a charge of 0, −2, −3 and −4 the whole cell rearranged. Started from the same rearrangement, the perfect supercell gains nothing that matters in PBEsol, so the rearrangement is the defect's own, and reaches too far for this cell.", "The study goes on without counting those runs of the defect, so none of the numbers below is settled. That leaves no calculated state at a charge of −3 and −4, though one there may be stable. It may lie far lower, so any formation energy below may be far too high, and any charge beyond those that were calculated is a guess. As the Fermi level rises through the gap, the defect's charge goes from +2 to +1, then 0, then −2. (+2/+1) lies 1.06 eV above the valence-band top and 5.45 eV below the conduction-band bottom. (+1/0) lies 2.47 eV above the valence-band top and 4.03 eV below the conduction-band bottom. (0/−2) lies 3.69 eV above the valence-band top and 2.82 eV below the conduction-band bottom. It takes more than one electron at once (negative U), and there the charge −1 lies 0.12 eV higher.", "At a charge of −2, one O atom nearby moves 1.2 Å away from the site, and then has 1 Si at 1.61 Å and 1 Ge at 1.93 Å, while 7 other O atoms move 0.7 to 1.2 Å, and two O have formed a bond of 1.49 Å. At a charge of 0, one O atom nearby moves 1.0 Å, and then has 1 O at 1.47 Å and 1 Si at 1.68 Å, while 5 other O atoms move 0.5 to 0.9 Å, and 4 atoms have between them formed 2 O–O bonds of 1.47 Å. At a charge of +1, with one unpaired electron and 59% of the atoms' spin on one O, one O atom nearby moves 2.0 Å, into the empty site, and then has 2 O at 1.41 to 1.44 Å. At a charge of +2, one O atom nearby moves 2.0 Å, into the empty site, and then has 3 O at 1.43 to 1.53 Å.", "Formation energy, not settled: 8.02 eV with the Fermi level in mid-gap (4.49 eV at the valence-band top and 2.38 eV at the conduction-band bottom), under the conditions of growth that favour the defect most, with a chemical potential, counted from the element at 0 K, of −3.25 eV for Ge, in equilibrium with O₂ gas at 1000 K and 1 bar and solid GeO₂ from the Materials Project. Under the conditions that favour it least, it costs 3.25 eV more. These energies put the crystal 41 meV per atom above its competing phases of other formulas, so it is taken as level with them, which narrows the chemical potentials' range or fixes them.", "At a charge of −2 the defect can capture a hole from the valence-band top, which frees 3.56 eV. Its luminescence isn't settled, since its levels aren't, so these numbers are only for information. The atoms then move, by 15.5 amu^½ Å in mass-weighted distance, and give 1.35 eV to phonons, so the emission peaks at 2.21 eV. Of that relaxation, 0.22 eV is the correction for the cell's size, mostly for the ions' polarisation beyond it. The motion and its forces are only those within the cell. By the forces that set off that motion, the phonons' mean energy is 40 meV, and so the Huang–Rhys factor is 34. That makes the band 0.55 eV wide at half its height in the cold, and 0.68 eV at 300 K. The two states' parabolas cross 0.90 eV up, which is the classical barrier to capture without light. Any error in HSE06's gap passes into these energies. This capture is at the level (−1/−2), 3.56 eV above the valence-band top and 2.94 eV below the conduction-band bottom. That isn't among the levels above, since the state at a charge of −1 misses being stable by 0.12 eV where it comes nearest. In that state, with one unpaired electron and 94% of the atoms' spin on two O, one O atom nearby moves 1.0 Å, and then has 1 O at 1.46 Å and 1 Si at 1.68 Å, while 3 other O atoms move 0.5 to 0.8 Å.", "At a charge of 0, −1, −2, −3 and −4 at least one starting structure didn't settle, or rearranged the whole cell, and is left out. At a charge of −2 or above, the vacancy's holes can bond the anions around it in many ways. So further starting structures brought those anions together, or moved one towards the empty site. The most promising new structures, if any, were also relaxed in r²SCAN, and count where it finds them clearly lower. A still lower one isn't ruled out.", "These further numbers aren't settled. States at a charge of 0, −2, −3 and −4 aren't counted, since the whole cell rearranged. If they are counted, then by r²SCAN's own states, at +2, +1, 0, −1, −2, −3 and −4, (+2/0) lies 1.05 eV above the valence-band top, (0/−2) lies 2.63 eV below the conduction-band bottom, (−2/−4) lies 1.37 eV below the conduction-band bottom and the uncounted state at a charge of −3 misses being stable by 0.23 eV. The formation energy in mid-gap is then 6.59 eV, under the conditions of growth that favour the defect most.", "At a charge of +2 it has in effect become O on Ge's site beside a vacancy of O. No barrier to that change was calculated, so a plain vacancy may persist, with other levels. Only the nearest neighbours are listed, so longer bonds may be left out."]}, "run_times": {"this_property": ["Our DFT code, r²SCAN single point (18 atoms, 50 k-points): 7 s on 4 vCPUs (AMD EPYC).", "Our DFT code, HSE06 single point with band energies (18 atoms, 36 k-points, bands at 1 k-point): 31 s on 16 vCPUs (AMD EPYC).", "Our DFT code, r²SCAN single point with band energies (18 atoms, 108 k-points, bands at 4 k-points): 14 s on 4 vCPUs (AMD EPYC).", "Our DFT code, r²SCAN DFPT Γ-point phonons, permittivity and Born charges with their ground state (18 atoms, 50 k-points, further k-points of its own for the field's response): 34 s on 16 vCPUs (AMD EPYC).", "pydefect, finite-size charge corrections, 44 runs: 2 to 3 s each on 4 vCPUs, summing to 97 s.", "Its runs, timed or not, include those on the perfect crystal, and any on an element, but not those behind its hull of competing phases."]}}